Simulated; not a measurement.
{"formula": "BaMg3TiN4", "space_group": "Cm", "property": "effective masses", "method": {"name": "r²SCAN without spin–orbit coupling or phonons, as the bare bands' conductivity masses, averaged over each edge's carriers at 300 K", "program": "The DFT code and BoltzTraP2 26.3.1", "known_error": "In our tests against HSE06 with spin–orbit coupling, r²SCAN's mean masses were 8% off for the electrons of 12 semiconductors and 13% off for the holes of nine, which were mostly too light."}, "notes": ["A carrier's mass is the harmonic mean over directions.", "The distance to the next band is the least at one k-point, among the states within 0.1 eV of the edge.", "Coordinates of k are in the reciprocal axes of the conventional cell.", "The remaining notes are on the crystal's structure and ground state.", "The gap in r²SCAN is typically 20 to 30% too narrow, by our tests."], "caution": "Some of these results are doubtful; see the notes after them.", "structure": {"cell": {"a": 11.807, "b": 3.516, "c": 8.434, "beta": 134.28}, "sites": [["Ba", "2a", 0, 0, 0], ["Mg", "2a", 0.1848, 0, 0.5553], ["Mg", "2a", 0.3748, 0, 0.1948], ["Mg", "2a", 0.651, 0, 0.8303], ["Ti", "2a", 0.8204, 0, 0.4572], ["N", "2a", 0.2541, 0, 0.8546], ["N", "2a", 0.4044, 0, 0.6183], ["N", "2a", 0.62, 0, 0.3696], ["N", "2a", 0.7781, 0, 0.1967]], "relaxed_in": "r²SCAN", "starting_structure": "a calculated one, made by putting other elements into a structure from the Materials Project or the Crystallography Open Database and relaxing it with the learned potential PET-OMat"}, "values": {"electron_mass_mₑ": 1.5, "electron_masses_by_direction_mₑ": {"along b": 1.1, "at 8° from c": 1.5, "at 8° from the normal to the bc plane": 2.7}, "electron_density_of_states_mass_mₑ": 4.0, "effective_density_of_conduction_states_at_300_K_per_cm3": 2e+20, "conduction_bottom_at": "near k = (0.32, 0.45, 0.08)", "distance_to_the_next_conduction_band_eV": 0.07, "hole_mass_mₑ": 1.7, "hole_masses_by_direction_mₑ": {"normal to the bc plane": 1.1, "along b": 2.0, "along c": 3.5}, "hole_density_of_states_mass_mₑ": 2.8, "effective_density_of_valence_states_at_300_K_per_cm3": 1.2e+20, "valence_top_at": "near k = (0, 0.18, 0)", "distance_to_the_next_valence_band_eV": 0.1}, "ground_state": {"method": "r²SCAN", "program": "dft", "energy_above_hull_meV_per_atom": 0, "magnetic_order": "none"}, "notes_on_the_results": {"notes": ["HSE06 puts the conduction bottom near k = (0.8, 0, −0.03), so the electrons' masses may differ from these."]}, "run_times": {"this_property": ["r²SCAN single point with band energies, 2 runs (9 atoms, 81 k-points): 5 s (bands at 1 k-point) and 13 s (bands at 119 k-points) on 4 vCPUs (AMD EPYC).", "r²SCAN single point with band energies, 4 runs (9 atoms, 81 k-points): from 11 s (bands at 320 k-points) to 15 s (bands at 282 k-points) on 16 vCPUs (AMD EPYC), summing to 49 s.", "BoltzTraP2, band interpolation and Boltzmann transport (9 atoms, 5 bands, 622 irreducible k-points): 10 s on 4 vCPUs (Intel Xeon).", "Together these used 15 vCPU-minutes."]}}